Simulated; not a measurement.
{"formula": "Sr2AgZn", "space_group": "Amm2", "property": "relaxed structure and formation energy", "method": {"name": "r²SCAN", "program": "dft", "known_error": "On alloys and other crystals with few anions or none in our tests, it missed measured formation enthalpies by 0.05 eV per atom and volumes by 1.5% on average. Its competing phases and elements may have used one too. Put on one zero, their energies agreed within 0.13 meV per atom in nine of ten, but about one magnetic run in fifty ended in another state."}, "notes": ["A learned potential took the relaxation's first steps, and DFT finished it. No distortion of lower symmetry was looked for, except any that an order of spins or orbitals brings, so the crystal may be unstable against one.", "The hull is built from a list of measured and predicted phases of these elements, in the same method. Most of those were relaxed by a learned potential and then loosely by DFT, which in a few left the potential's cell as it was.", "In our tests the cohesive energies of 22 transition metals missed by 0.4 eV per atom on average, and a compound carries its elements' errors in proportion.", "The states at the Fermi level are averaged over about 0.1 eV.", "A label such as Sr1 counts that element's sites, in the structure's order.", "The formation energy is relative to fcc Sr (ferromagnetic in r²SCAN, unlike the real metal; the moments lower it by about 8 meV per atom), fcc Ag and hcp Zn.", "Our list of phases has no other structure of this formula, so none was compared."], "values": {"formation_energy_eV_per_atom": -0.242, "energy_above_hull_meV_per_atom": 3, "cohesive_energy_eV_per_atom": 2.22, "band_gap_eV": 0.0, "states_at_fermi_level_per_eV_per_atom": 0.67, "unenhanced_sommerfeld_coefficient_mJ_per_K2_per_mol_of_atoms": 1.58, "density_g_per_cm3": 4.58, "volume_Å3_per_atom": 31.61, "magnetic_order": "none", "dimensions_of_bonding": 3, "is_polar": true, "nearest_neighbours_Å": {"Ag–Zn": 2.73, "Sr–Ag": 3.32, "Sr–Zn": 3.33}, "neighbours": {"Sr1": "3 Ag (2 at 3.32 and 1 at 3.57 Å), 4 Zn at 3.39 Å and 6 Sr (2 at 4.11 and 4 at 4.15 Å)", "Sr2": "3 Zn (2 at 3.33 and 1 at 3.54 Å), 4 Ag at 3.40 Å and 6 Sr (2 at 4.11 and 4 at 4.15 Å)", "Ag": "2 Zn at 2.73 Å (116° apart) and 7 Sr (2 at 3.32, 4 at 3.40 and 1 at 3.57 Å)", "Zn": "2 Ag at 2.73 Å (116° apart) and 7 Sr (2 at 3.33, 4 at 3.39 and 1 at 3.54 Å)"}, "lowest_mixture_of_other_formulas": [{"formula": "SrZn", "space_group": "Pnma", "share_of_atoms": 0.5, "formation_energy_eV_per_atom": -0.201, "structure_is_from": "the Materials Project"}, {"formula": "SrAg", "space_group": "Pnma", "share_of_atoms": 0.5, "formation_energy_eV_per_atom": -0.289, "structure_is_from": "the Materials Project"}], "energy_above_that_mixture_meV_per_atom": 3}, "structure": {"cell": {"a": 4.633, "b": 4.573, "c": 11.939}, "sites": [["Sr", "2a", 0, 0, 0], ["Sr", "2b", 0.5, 0, 0.2839], ["Ag", "2a", 0, 0, 0.7014], ["Zn", "2b", 0.5, 0, 0.5807]], "relaxed_in": "r²SCAN", "before_relaxation": {"source": "a calculated one from the Open Quantum Materials Database", "space_group": "Amm2", "cell": {"a": 4.711, "b": 4.452, "c": 12.027}, "sites": [["Sr", "2a", 0, 0, 0], ["Sr", "2b", 0.5, 0, 0.2858], ["Ag", "2a", 0, 0, 0.7085], ["Zn", "2b", 0.5, 0, 0.576]]}}, "notes_on_the_results": {"notes": ["The relaxed crystal is itself among the listed phases, one from OQMD.", "No lower state came from starting with parallel or opposed spins. The first, coarse run had moments, which died in the relaxation."]}, "run_times": {"relaxation_and_ground_state": ["The learned potential PET-MAD, first guess at the structure, which DFT may not use (4 atoms): 12 s on 4 vCPUs (Intel Xeon).", "r²SCAN single point, 9 runs: from 12 s (4 atoms, 270 k-points, light settings) to 51 s (8 atoms, 144 k-points, spin-polarised, light settings) on 4 vCPUs (AMD EPYC), summing to 4.3 min.", "r²SCAN single point, 2 runs (8 atoms, 144 k-points, spin-polarised, light settings): 19 to 31 s each on 16 vCPUs (AMD EPYC).", "r²SCAN relaxation, 2 runs (4 atoms): 27 s (288 k-points, spin-polarised, 5 steps) and 32 s (1,600 k-points, 6 steps) on 16 vCPUs (AMD EPYC).", "r²SCAN single point with band energies (4 atoms, 420 k-points, bands at 268 k-points): 33 s on 4 vCPUs (AMD EPYC).", "Together these used 49 vCPU-minutes."]}}